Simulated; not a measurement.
{"formula": "CuZnGa3", "space_group": "P-1", "property": "relaxed structure and formation energy", "method": {"name": "r²SCAN", "program": "dft", "known_error": "On alloys and other crystals with few anions or none in our tests, it missed measured formation enthalpies by 0.05 eV per atom and volumes by 1.5% on average. Its competing phases and elements may have used any of our builds. Put on one zero, their energies agreed within 0.13 meV per atom in nine of ten, but about one magnetic run in fifty ended in another state."}, "notes": ["DFT took every step of the relaxation. No distortion of lower symmetry was looked for, except any that an order of spins or orbitals brings, so the crystal may be unstable against one.", "The hull is built from a list of measured and predicted phases of these elements, in the same method. Most of those were relaxed by a learned potential and then loosely by DFT, which in a few left the potential's cell as it was.", "In our tests the cohesive energies of 22 transition metals missed by 0.4 eV per atom on average, and a compound carries its elements' errors in proportion.", "The states at the Fermi level are averaged over about 0.1 eV.", "A label such as Ga1 counts that element's sites, in the structure's order.", "The crystal's structure is within 0.1 Å of space group C2/m.", "The formation energy is relative to fcc Cu, hcp Zn and α-Ga.", "Our list of phases has no other structure of this formula, so none was compared."], "caution": "Some of these results are doubtful; see the notes after them.", "structure": {"cell": {"a": 4.099, "b": 6.34, "c": 8.46, "alpha": 66.66, "beta": 61.24, "gamma": 71.29}, "sites": [["Cu", "2i", 0.1703, 0.3322, 0.4142], ["Zn", "2i", 0.171, 0.1279, 0.0156], ["Ga", "2i", 0.1549, 0.7298, 0.2311], ["Ga", "2i", 0.1775, 0.9326, 0.6067], ["Ga", "2i", 0.1763, 0.5291, 0.8095]], "relaxed_in": "r²SCAN", "before_relaxation": {"source": "a calculated one from the Alexandria database", "space_group": "P-1", "cell": {"a": 4.391, "b": 6.265, "c": 6.338, "alpha": 89.47, "beta": 73.56, "gamma": 81.39}, "sites": [["Cu", "2i", 0.1889, 0.3131, 0.4212], ["Zn", "2i", 0.2425, 0.1437, 0.0225], ["Ga", "2i", 0.2136, 0.7009, 0.1818], ["Ga", "2i", 0.2286, 0.9455, 0.618], ["Ga", "2i", 0.2736, 0.5379, 0.7506]]}}, "values": {"formation_energy_eV_per_atom": -0.017, "energy_above_hull_meV_per_atom": 48, "cohesive_energy_eV_per_atom": 2.79, "band_gap_eV": 0.0, "states_at_fermi_level_per_eV_per_atom": 0.22, "unenhanced_sommerfeld_coefficient_mJ_per_K2_per_mol_of_atoms": 0.51, "density_g_per_cm3": 6.43, "volume_Å3_per_atom": 17.46, "magnetic_order": "none", "dimensions_of_bonding": 3, "is_polar": false, "nearest_neighbours_Å": {"Cu–Ga": 2.38, "Zn–Ga": 2.45}, "neighbours": {"Cu": "7 Ga at 2.38 to 2.63 Å and 1 Cu at 2.68 Å", "Zn": "6 Ga at 2.45 to 2.74 Å and 2 Zn at 2.61 Å", "Ga1": "2 Cu at 2.38 and 2.55 Å, 3 Zn (1 at 2.46, 1 at 2.71 and 1 at 2.72 Å) and 3 Ga at 2.64 Å", "Ga2": "3 Cu (1 at 2.41 and 2 at 2.63 Å), 4 Ga (1 at 2.45, 2 at 2.57 and 1 at 2.64 Å) and 1 Zn at 2.72 Å", "Ga3": "2 Zn at 2.45 and 2.74 Å, 4 Ga (1 at 2.45, 2 at 2.64 and 1 at 2.74 Å) and 2 Cu at 2.62 Å"}, "lowest_mixture_of_other_formulas": [{"formula": "Ga", "share_of_atoms": 0.394}, {"formula": "CuGa2", "space_group": "Fm-3m", "share_of_atoms": 0.309, "formation_energy_eV_per_atom": -0.099, "structure_is_by_analogy": true}, {"formula": "Cu17Zn35", "space_group": "P1", "share_of_atoms": 0.297, "formation_energy_eV_per_atom": -0.115, "structure_is_from": "the Materials Project"}], "energy_above_that_mixture_meV_per_atom": 48}, "notes_on_the_results": {"notes": ["The crystal's relaxation moved far from the starting structure.", "Started from a learned potential's guess instead, DFT relaxes the crystal into another form, which isn't clearly lower.", "The CuGa₂ in the mixture lies 21 meV per atom below a measured form, which is in space group P4/mmm (COD 1524302).", "No lower state came from starting with parallel spins."]}, "run_times": {"relaxation_and_ground_state": ["The learned potential PET-MAD, first guess at the structure, which DFT may not use (10 atoms): 15 s on 4 vCPUs (AMD EPYC).", "r²SCAN single point, 2 runs (10 atoms, 60 k-points, spin-polarised): 36 s each on 4 vCPUs (Intel Xeon).", "r²SCAN single point, 7 runs (10 atoms): from 8 s (200 k-points, light settings) to 21 s (240 k-points, spin-polarised, light settings) on 16 vCPUs, summing to 91 s.", "r²SCAN relaxation, 8 runs (10 atoms): from 17 s (240 k-points, 6 steps) to 1.8 min (240 k-points, 21 steps) on 16 vCPUs (Intel Xeon), summing to 6.5 min.", "r²SCAN single point with band energies (10 atoms, 288 k-points, bands at 738 k-points): 26 s on 16 vCPUs (Intel Xeon).", "Together these used 2.3 vCPU-hours."]}}